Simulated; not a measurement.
{"formula": "Ba2AgAu3Ge4", "space_group": "P-4m2", "property": "plasma frequency and Fermi velocity", "method": {"name": "r²SCAN", "program": "The DFT code and BoltzTraP2 26.3.1", "known_error": "In our tests on 28 metals, its plasma frequencies missed the measured ones by 13% in the median and were mostly too high, most of all in the magnets Fe and FeSn, at 1.7 and 2.6 times the measured."}, "notes": ["BoltzTraP2 interpolated the bands from 594 irreducible k-points. The sums over the Fermi surface are at 300 K, without spin–orbit coupling. The plasma frequency is Drude's, unscreened. All electrons are taken to have one mean free path λ, which isn't calculated. Correlations that make electrons heavier are left out."], "structure": {"cell": {"a": 4.611, "c": 10.718}, "sites": [["Ba", "2g", 0, 0.5, 0.2495], ["Ag", "1a", 0, 0, 0], ["Au", "1b", 0.5, 0.5, 0], ["Au", "2g", 0, 0.5, 0.6233], ["Ge", "1c", 0.5, 0.5, 0.5], ["Ge", "1d", 0, 0, 0.5], ["Ge", "2g", 0, 0.5, 0.8707]], "relaxed_in": "r²SCAN", "starting_structure": "a calculated one from the Alexandria database"}, "values": {"plasma_frequency_eV": 4.5, "rms_fermi_velocity_1e5_m_per_s": 6.54, "resistivity_times_mean_free_path_1e-16_ohm_m2": 16.7, "lowest_plasma_frequency_eV": 3.27, "highest_plasma_frequency_eV": 5.0, "resistivity_times_mean_free_path_along_best_axis_1e-16_ohm_m2": 13.2, "resistivity_times_mean_free_path_along_worst_axis_1e-16_ohm_m2": 34.9}, "ground_state": {"method": "r²SCAN", "program": "dft", "energy_above_hull_meV_per_atom": 21, "magnetic_order": "none"}, "notes_on_the_results": {"notes": ["The plasma frequency is 5.00 eV in the ab plane and 3.27 along c, with a root mean square of 4.50. On their own k-mesh, these sums have 0.41 states per eV and atom at the Fermi level.", "The resistivity times λ is 13.2 × 10⁻¹⁶ Ω m² in the ab plane and 34.9 along c, with a harmonic mean of 16.7."]}, "run_times": {"this_property": ["r²SCAN single point with band energies (10 atoms, 196 k-points, bands at 40 k-points): 41 s on 4 vCPUs (AMD EPYC).", "r²SCAN single point with band energies, 6 runs (10 atoms, 196 k-points): from 16 s (bands at 105 k-points) to 39 s (bands at 320 k-points) on 16 vCPUs (AMD EPYC), summing to 3.2 min.", "BoltzTraP2, band interpolation and Boltzmann transport, 4 runs (10 atoms, 5 bands): from 7 s (40 irreducible k-points) to 12 s (594 irreducible k-points) on 4 vCPUs (AMD EPYC), summing to 36 s.", "Together these used 57 vCPU-minutes."]}}